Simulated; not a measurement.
{"formula": "Co0.25Ni0.75Si", "space_group": "P2_13", "property": "random alloy", "of": {"alloy": "Co1-xNixSi", "x": 0.75}, "method": {"name": "r²SCAN on a special quasirandom cell of 64 atoms, at 0 K and without the entropy of mixing", "program": "The DFT code, and icet 4.0 for the arrangement", "known_error": "We have no test on such alloys, and in our tests on six alloys of two metals, the mixing energy missed the measured or fitted one by 17 meV per atom on average, and by 48 in Cu–Au."}, "notes": ["Neither end member was found to have moments, and the cell was calculated without spin.", "The distances are means over each shared site's 13 nearest atoms.", "r²SCAN puts the magnetic metals Cr, Fe and Co too low in energy beside many of their compounds, so one that has been made can seem unstable, most of all where that element is among its competing phases. In our tests, the formation energies of CoSb, Co₂P, Zr₂Co, HfCo₂, FeGe, FeSi and Cr₃Si lay about 0.1 to 0.2 eV per atom above measured ones, but those of Pt's alloys with Cr or Fe (CrPt₃, FePt, FePt₃ and Fe₃Pt) lay about as far below."], "caution": "Some of these results are doubtful; see the notes after them.", "values": {"mixing_energy_meV_per_atom": -17.4, "interaction_parameter_eV_per_shared_site": -0.186, "formation_energy_eV_per_atom": -0.413, "density_g_per_cm3": 6.61, "volume_Å3_per_atom": 10.91, "volume_above_vegards_law_percent": -0.6, "mean_nearest_neighbour_distances_Å": {"Co–Co": 2.77, "Co–Ni": 2.74, "Co–Si": 2.35, "Ni–Ni": 2.72, "Ni–Si": 2.38}}, "structure": {"cell": {"a": 4.435}, "sites": [[{"Co": 0.25, "Ni": 0.75}, "4a", 0.1007, 0.1007, 0.1007], ["Si", "4a", 0.4033, 0.4033, 0.4033]], "relaxed_in": "r²SCAN", "starting_structure": "one between the relaxed CoSi and NiSi, both begun in the structure of CoSi, which is a measured one from the Crystallography Open Database"}, "ground_state": {"method": "r²SCAN", "program": "dft", "energy_above_hull_meV_per_atom": 63}, "notes_on_the_results": {"notes": ["Among measured and predicted phases the hull is of NiSi (Pnma) and CoSi (P2_13), and lies 80 meV per atom below the end members in this structure, from which the mixing energy is taken.", "The mixing energy takes the end members on the cell's own k-points, and would be −17.5 meV per atom with them on their usual meshes. In our tests on small cells of metals, the k-points left errors of up to 4 meV per atom in the mixing energy.", "The structure is the supercell's average, in CoSi's symmetry, and the atoms lie up to 0.07 Å from its sites. A learned potential took the relaxation's first steps, and DFT finished it.", "The formation energy is relative to ferromagnetic fcc Ni, ferromagnetic fcc Co (lower in r²SCAN than its usual form) and diamond Si.", "Another structure of this formula, one from the Materials Project in space group Pm, lies 56 meV per atom below the crystal. That structure has a formation energy of −0.469 eV per atom and 11.8 Å³ per atom, and is listed with 8 atoms in its primitive cell. On its own mesh of k-points, that structure's gap is zero in r²SCAN."]}, "run_times": {"this_property": ["The learned potential PET-OMat, first guess at the structure, which DFT may not use, 2 runs (8 atoms): 10 to 12 s each on 4 vCPUs (AMD EPYC).", "r²SCAN single point, 11 runs (8 atoms): from 4 s (432 k-points, light settings) to 82 s (432 k-points, spin-polarised, light settings) on 4 vCPUs, summing to 4.8 min.", "r²SCAN single point, 7 runs: from 33 s (8 atoms, 1,200 k-points) to 16 min (64 atoms, 150 k-points) on 16 vCPUs, summing to 21 min.", "r²SCAN relaxation, 2 runs (8 atoms, 432 k-points, 5 steps): 23 to 37 s each on 4 vCPUs.", "r²SCAN relaxation (64 atoms, 72 k-points, 6 steps): 46 min on 16 vCPUs (AMD EPYC).", "r²SCAN single point with band energies, 4 runs (8 atoms): from 6 s (9×9×9 k-mesh, bands at 9 k-points) to 1.7 min (9×9×9 k-mesh, bands at 508 k-points) on 4 vCPUs, summing to 2.5 min.", "The learned potential PET-MAD, relaxations of the shaken end members, with the choice of their supercell (64 atoms): 61 s on 4 vCPUs (AMD EPYC).", "icet and the learned potential PET-MAD, search for a special quasirandom structure, and its relaxation to start DFT from (64 atoms): 52 s on 4 vCPUs (AMD EPYC).", "Together these used 19 vCPU-hours.", "Its runs, timed or not, include those on its pure end members."]}}